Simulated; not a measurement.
{"formula": "Sr2Cu2ZrS5", "space_group": "C2/m", "property": "Seebeck coefficient against doping and temperature", "of": {"carriers": "holes"}, "method": {"name": "Boltzmann equation at a constant relaxation time, on r²SCAN's bands with spin–orbit coupling", "program": "The DFT code and BoltzTraP2 26.3.1", "known_error": "In our tests on 18 doped crystals with gaps under 1 eV in r²SCAN, it missed 76 measured coefficients by 24 μV/K in the median, and nine in ten by under 100."}, "notes": ["BoltzTraP2 interpolated the bands from 220 k-points that symmetry leaves distinct, and misses further points near the edges by about 1 meV.", "The undoped values hang on the gap, and the coefficient above all on the assumption that electrons and holes have the same relaxation time. At 300 K they hold only for a perfect crystal, since a real one's defects can outnumber so few carriers.", "Each mass is that of one parabolic band with as many holes and the same conductivity or Seebeck coefficient. Those are of the holes alone, and count the undoped crystal's own among them.", "The values without an axis are for grains of all orientations side by side. In so low a symmetry the axes are the conductivity's principal ones, which are found anew at each doping and temperature.", "While one sign of carrier conducts, the coefficient depends on how the relaxation time changes with energy, and not on its length. The second set of values has scattering in proportion to the density of states, which in doped crystals missed measurements by more, nearly always falling short, and sometimes had the wrong sign.", "Doping only moves the Fermi level in the static crystal's bands, which is crude at 10²¹ per cm³. Phonon drag and polarons are left out, and whether the crystal can be so doped or so heated isn't calculated.", "The remaining notes are on the crystal's structure and ground state.", "r²SCAN puts Cu's and Ag's filled d levels too high, so such a compound's gap is typically 0.6 to 1.1 eV too narrow, and can close."], "caution": "Some of these results are doubtful; see the notes after them.", "structure": {"cell": {"a": 13.078, "b": 3.877, "c": 9.118, "beta": 116.47}, "sites": [["Sr", "4i", 0.1741, 0, 0.7021], ["Cu", "4i", 0.4444, 0, 0.7079], ["Zr", "2a", 0, 0, 0], ["S", "2d", 0, 0.5, 0.5], ["S", "4i", 0.1536, 0, 0.3011], ["S", "4i", 0.385, 0, 0.057]], "relaxed_in": "r²SCAN", "starting_structure": "a calculated one, made by putting other elements into a structure from the Materials Project or the Crystallography Open Database and relaxing it with the learned potential PET-OMat"}, "values": {"net_doping_per_cm3": [1e+18, 1e+19, 1e+20, 1e+21], "seebeck_coefficient_microvolt_per_K": {"300 K": [470, 288, 132, 70], "600 K": [-44, 232, 245, 116], "900 K": [-55, -5, 240, 150]}, "seebeck_coefficient_with_scattering_by_density_of_states_microvolt_per_K": {"300 K": [396, 218, 56, 22], "600 K": [-119, 100, 133, 43], "900 K": [-124, -99, 97, 68]}, "seebeck_coefficient_by_axis_microvolt_per_K": {"best conducting": {"300 K": [459, 276, 114, 80], "600 K": [-122, 171, 224, 123], "900 K": [-148, -105, 194, 156]}, "second": {"300 K": [497, 321, 172, 67], "600 K": [48, 321, 288, 118], "900 K": [129, 178, 304, 151]}, "third": {"300 K": [479, 292, 129, 34], "600 K": [189, 294, 215, 77], "900 K": [135, 157, 236, 120]}}, "conductivity_over_relaxation_time_1e18_per_ohm_m_s": {"300 K": [0.033, 0.32, 2.7, 19], "600 K": [0.28, 0.35, 2.3, 18], "900 K": [1.4, 1.3, 2.2, 16]}, "conductivity_over_relaxation_time_by_axis_1e18_per_ohm_m_s": {"best conducting": {"300 K": [0.062, 0.59, 4.6, 27], "600 K": [0.53, 0.6, 3.5, 25], "900 K": [2.7, 2.6, 3.5, 23]}, "second": {"300 K": [0.022, 0.21, 2.2, 24], "600 K": [0.23, 0.32, 2.4, 24], "900 K": [1.0, 1.1, 2.5, 22]}, "third": {"300 K": [0.015, 0.15, 1.3, 6.2], "600 K": [0.084, 0.14, 0.95, 5.4], "900 K": [0.34, 0.36, 0.78, 4.7]}}, "undoped_seebeck_coefficient_microvolt_per_K": {"300 K": -129, "600 K": -84, "900 K": -60}, "undoped_seebeck_coefficient_with_scattering_by_density_of_states_microvolt_per_K": {"300 K": -209, "600 K": -143, "900 K": -127}, "undoped_seebeck_coefficient_by_axis_microvolt_per_K": {"best conducting": {"300 K": -130, "600 K": -159, "900 K": -153}, "second": {"300 K": -247, "600 K": 4, "900 K": 123}, "third": {"300 K": 219, "600 K": 164, "900 K": 133}}, "undoped_conductivity_over_relaxation_time_1e18_per_ohm_m_s": {"300 K": 0.0062, "600 K": 0.29, "900 K": 1.4}, "undoped_conductivity_over_relaxation_time_by_axis_1e18_per_ohm_m_s": {"best conducting": {"300 K": 0.011, "600 K": 0.55, "900 K": 2.7}, "second": {"300 K": 0.0053, "600 K": 0.23, "900 K": 1.0}, "third": {"300 K": 0.0018, "600 K": 0.081, "900 K": 0.34}}, "undoped_carriers_of_each_sign_per_cm3": {"300 K": 7.4e+16, "600 K": 4.5e+18, "900 K": 2.6e+19}, "fermi_level_below_the_valence_band_top_eV": {"300 K": [-0.08, -0.02, 0.07, 0.22], "600 K": [-0.15, -0.1, 0.02, 0.2], "900 K": [-0.16, -0.15, -0.05, 0.17]}, "conductivity_mass_in_electron_masses": {"300 K": [0.87, 0.88, 1.0, 1.5], "600 K": [1.2, 1.2, 1.2, 1.6], "900 K": [1.4, 1.4, 1.5, 1.7]}, "seebeck_mass_in_electron_masses": {"300 K": [0.92, 0.93, 1.1, 2.4], "600 K": [1.4, 1.4, 1.5, 2.2], "900 K": [1.8, 1.8, 1.8, 2.1]}, "highest_power_factor_over_relaxation_time_1e10_W_per_m_K2_s": {"300 K": 9.4, "600 K": 24, "900 K": 37}, "doping_at_that_power_factor_per_cm3": {"300 K": 9e+20, "600 K": 9e+20, "900 K": 1e+21}, "seebeck_coefficient_at_that_power_factor_microvolt_per_K": {"300 K": 74, "600 K": 124, "900 K": 150}, "with_a_coefficient_of_at_least_100_microvolt_per_K": {"highest_power_factor_over_relaxation_time_1e10_W_per_m_K2_s": {"300 K": 6.5}, "doping_at_that_power_factor_per_cm3": {"300 K": 3e+20}, "seebeck_coefficient_at_that_power_factor_microvolt_per_K": {"300 K": 101}}, "gap_of_these_bands_eV": 0.29}, "ground_state": {"method": "r²SCAN", "program": "dft", "energy_above_hull_meV_per_atom": 0, "magnetic_order": "none"}, "notes_on_the_results": {"notes": ["The undoped crystal's own electrons and holes change the coefficient by 10 μV/K or more up to 10¹⁸ per cm³ at 300 K, up to 10¹⁹ at 600 K and up to 10²⁰ at 900 K, and the second set's often at heavier doping and lower temperature too. Those values, of which some even have their sign reversed, hang on the gap, and on giving electrons and holes the same relaxation time. r²SCAN usually makes a gap too narrow. HSE06 gives these bands a gap of 0.91 eV.", "The bands have a gap of 0.29 eV, against a gap of 0.29 eV without spin–orbit coupling.", "Within 0.3 eV of their top, the valence bands have maxima at Γ (one valley) and at Γ (one valley, 0.12 eV lower).", "The highest power factor is sought among the dopings of 10¹⁷ to 10²¹ per cm³ that give the coefficient the carriers' own sign, and leave the Fermi level within 0.5 eV of the gap. At 900 K it is still rising at one of those limits. At 300 K its coefficient is under 100 μV/K in size, so the carriers' own conduction of heat would leave a poor thermoelectric."]}, "run_times": {"this_property": ["r²SCAN+SOC single point with band energies, 3 runs (10 atoms, 108 k-points): from 17 s (bands at 58 k-points) to 30 s (bands at 117 k-points) on 16 vCPUs (AMD EPYC), summing to 67 s.", "BoltzTraP2, band interpolation and Boltzmann transport (10 atoms, 6 bands, 220 irreducible k-points): 5 s on 4 vCPUs (AMD EPYC).", "BoltzTraP2, band interpolation and search for valleys (10 atoms, 6 bands, 220 irreducible k-points): 4 s on 4 vCPUs (AMD EPYC).", "Together these used 18 vCPU-minutes."]}}